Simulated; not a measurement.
{"formula": "SnNbTe2", "space_group": "P-6m2", "property": "orbital make-up of the electronic states", "method": {"name": "r²SCAN+rVV10, with Löwdin's projections of the states", "program": "our DFT code", "known_error": "In our tests on 61 crystals, our DFT code and VASP agreed within 0.05 eV on a centre and 1 point on a share nine times in ten, but another choice of orbitals often changes a share by 10 to 60% of itself, and typically moves a centre by 0.1 eV, or by 0.3 for an early metal's d and 0.7 for a metal's p."}, "notes": ["Our DFT code projects the states on free atoms' orbitals, made orthogonal by Löwdin's method, and our own script averages over energy, so counts and shares are approximate.", "A shell's centre is the mean energy of the middle 80% of its filled states, over all its element's atoms, and its marks are the means around their 10% and 90% points. Its count includes its share of the bonds, so a formally empty shell has one too.", "Energies are from the Fermi level, and states are counted down to −17 eV. A shell may have gaps between its marks, so its centre is a mean and needn't be a level. Weight in a distant band can pull a mark far out, and the centre too.", "Densities of states are of both spins, and are converged to about 5%, except beside narrow peaks and in dips. Those at the Fermi level are averaged over about 0.1 eV, so beside a steep edge they take in its tail.", "The rest of the states lies in shells that aren't named, such as most elements' outer s, or in no orbital, as between the atoms. Most metals' empty p shells aren't projected on, so their neighbours' counts and shares take in part of that weight.", "These states are calculated without spin–orbit coupling, which would split Sn 5p and Te 5p."], "values": {"filled_shells": {"Sn 5s": {"electrons_per_atom": 1.8, "centre_eV": -6.54, "lower_mark_eV": -8.6, "upper_mark_eV": -2.1}, "Sn 5p": {"electrons_per_atom": 2.2, "centre_eV": -2.57, "lower_mark_eV": null, "upper_mark_eV": -0.5}, "Nb 4d": {"electrons_per_atom": 4.4, "centre_eV": -2.23, "lower_mark_eV": -6.8, "upper_mark_eV": -0.3}, "Te 5s": {"electrons_per_atom": 1.7, "centre_eV": -11.54, "lower_mark_eV": -12.4, "upper_mark_eV": -8.3}, "Te 5p": {"electrons_per_atom": 4.2, "centre_eV": -3.17, "lower_mark_eV": -5.4, "upper_mark_eV": -1.1}}, "states_at_the_fermi_level_per_eV_per_atom": 0.58, "mean_states_per_eV_per_atom_in_ranges_from_the_fermi_level": {"−1.5 to 0 eV": 0.7, "−0.3 to 0 eV": 0.66, "0 to 0.3 eV": 0.29, "0 to 1.5 eV": 0.3}, "shares_at_the_fermi_level_percent": {"Nb 4d": 56, "Sn 5p": 19, "Te 5p": 17, "Sn 5s": 4, "Te 5s": 1, "the rest": 4}, "states_at_the_fermi_level_per_eV_per_atom_of_its_element": {"Sn 5s": 0.094, "Sn 5p": 0.43, "Nb 4d": 1.3, "Te 5s": 0.009, "Te 5p": 0.19}}, "structure": {"cell": {"a": 3.623, "c": 9.904}, "sites": [["Sn", "1a", 0, 0, 0], ["Nb", "1d", "1/3", "2/3", 0.5], ["Te", "2g", 0, 0, 0.3162]], "relaxed_in": "r²SCAN+rVV10", "starting_structure": "a calculated one from the Alexandria database"}, "ground_state": {"method": "r²SCAN+rVV10", "program": "our DFT code", "energy_above_hull_meV_per_atom": 115, "magnetic_order": "none"}, "notes_on_the_results": {"notes": ["Part of Sn 5p lies far down, among the s bands, which pull its lower mark down to −7.5 eV, so that isn't given as a value.", "Within 1.5 eV of the Fermi level the density of states, per eV and atom and averaged over about 0.1 eV, is highest (1.04) at −1.40 eV. Within 1.5 eV of the Fermi level it is lowest (0.16) at +0.65 eV."]}, "run_times": {"this_property": ["Our DFT code, r²SCAN+rVV10 single point with density of states (4 atoms, 484 k-points, 3,087-point k-mesh for the density of states): 40 s on 4 vCPUs (AMD EPYC)."]}}